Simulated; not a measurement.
{"formula": "PbTe", "space_group": "P6_3/mmc", "property": "infrared spectrum", "method": {"name": "r²SCAN+rVV10, from the harmonic vibrations at Γ and the Born charges, with the response to a field in r²SCAN", "program": "dft", "known_error": "In our tests of r²SCAN on 200 measured infrared and Raman lines of 41 crystals, half of the frequencies were within 1.6% and nine in ten within 7%, soft ones worst, but no intensity was compared with a measurement."}, "notes": ["The lines are at their harmonic, transverse frequencies. Stability away from Γ wasn't calculated. Intensities are areas, averaged over directions and for a mole of the formula as it's written. A relative one has the largest as 100, and is null where symmetry forbids the line. Brackets give the direction of the field that is absorbed. Only the main shares of the kinetic energy are given.", "The remaining notes are on the crystal's structure and ground state.", "Without spin–orbit coupling, the gap in r²SCAN+rVV10 of a compound of Pb, Bi or Po can be far wider than the real one, as it is in PbTe and Bi₂Te₃.", "With spin–orbit coupling a gap in r²SCAN+rVV10 is usually too narrow, so it needn't be nearer the real one than the gap without."], "caution": "Some of these results are doubtful; see the notes after them.", "structure": {"cell": {"a": 4.503, "c": 7.903}, "sites": [["Pb", "2a", 0, 0, 0], ["Te", "2c", "1/3", "2/3", 0.25]], "relaxed_in": "r²SCAN+rVV10", "starting_structure": "a calculated one from the Materials Project"}, "values": {"infrared_active_lines": 2, "strongest_line_cm-1": 2, "its_intensity_km_per_mol": 429, "total_intensity_km_per_mol": 818, "highest_polar_longitudinal_frequency_cm-1": 122, "lines": [{"frequency_cm-1": 2, "symmetry": "A2u (∥ c)", "relative_intensity": 100, "raman_active": false, "kinetic_energy": "Te 62%, Pb 38%"}, {"frequency_cm-1": 40, "symmetry": "E2u", "relative_intensity": null, "raman_active": false, "kinetic_energy": "Pb 100%"}, {"frequency_cm-1": 69, "symmetry": "E1u (⊥ c)", "relative_intensity": 90, "raman_active": false, "kinetic_energy": "Te 62%, Pb 38%"}, {"frequency_cm-1": 92, "symmetry": "E2g", "relative_intensity": null, "raman_active": true, "kinetic_energy": "Te 100%"}, {"frequency_cm-1": 102, "symmetry": "B2u", "relative_intensity": null, "raman_active": false, "kinetic_energy": "Pb 100%"}, {"frequency_cm-1": 110, "symmetry": "B1g", "relative_intensity": null, "raman_active": false, "kinetic_energy": "Te 100%"}]}, "measured": ["Measured on PbTe (phase not stated): zone-centre LO phonon 114 cm⁻¹ (1.2 K).", "Measured on PbTe (Fm-3m): zone-centre LO phonon 114 cm⁻¹ (temperature-independent, neutron scattering and tunneling)."], "ground_state": {"method": "r²SCAN+rVV10", "program": "dft", "energy_above_hull_meV_per_atom": 44, "magnetic_order": "none"}, "notes_on_the_results": {"notes": ["By symmetry, the optical modes are E2g, seen in Raman spectra alone; A2u + E1u, seen in infrared spectra alone; and B1g + B2u + E2u, seen in neither.", "The second strongest line, at 69 cm⁻¹, is 90% as strong as the strongest, so a small error could make them change places.", "The Born charges, as means over directions and each element's atoms, are 4.61 for Pb and −4.61 for Te. A line's dipole needn't follow from the mean Born charges, since their principal values run from 3.97 to 5.90 for Pb and from −5.90 to −3.97 for Te.", "The polar mode at 2 cm⁻¹ is so soft that a small error in the forces would move it far.", "The lowest vibration at Γ, at 2 cm⁻¹, is too near zero to tell whether the crystal would distort.", "Spin–orbit coupling closes the gap in r²SCAN+rVV10, so these values, which leave it out, may be far off.", "The remaining notes are on the crystal's structure and ground state.", "The crystal lies 44 meV per atom above another structure of this formula, a measured one (COD 9011358) in space group Fm-3m."]}, "run_times": {"this_property": ["r²SCAN+rVV10 finite-difference Γ-point phonons with their ground state, 2 runs (4 atoms): 21 s (320 k-points) and 49 s (1,352 k-points) on 16 vCPUs (Intel Xeon).", "r²SCAN DFPT permittivity and Born charges with their ground state (4 atoms, 320 k-points, further k-points of its own for the field's response): 45 s on 4 vCPUs (AMD EPYC).", "Together these used 22 vCPU-minutes."]}}